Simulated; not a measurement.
{"formula": "CrF5", "space_group": "P2_12_12_1", "property": "magnetic ordering temperature, exchange couplings and magnons", "method": {"name": "r²SCAN+U+rVV10 (U = 1 eV on Cr) fit to collinear orders' energies, with a classical Monte Carlo", "program": "The DFT code and UppASD 6.0.2", "known_error": "On oxides and fluorides with a U it was mostly too low, and came within a quarter of the measured ordering temperature for 7 of 9 in our first test but only 1 of 11 in a second, where it gave 0.1 to 2 times the measured one, and it was far too high for a ferromagnetic iodide."}, "notes": ["The couplings are from the energies of collinear orders, with the relaxed crystal held. 15 runs were made, in cells of up to 48 atoms. The k-meshes have 16 to 32 points.", "The magnons are from linear spin-wave theory without anisotropy.", "The Curie–Weiss temperature is much rougher than an ordering temperature, and can have the wrong sign where couplings compete.", "A coupling's neighbours are the number of such pairs that an atom of its first site has, on average.", "With the same couplings, quantum spins S would have mean-field and Curie–Weiss temperatures (S + 1)/S times as large as these classical ones.", "With a U the couplings and magnons may still be too strong. Classical spins order too low, which can hide that in the temperature.", "The remaining notes are on the crystal's structure and ground state.", "In our tests on five chlorides and bromides, the gap in r²SCAN with a U was up to 1.5 eV too narrow. We have tested no fluoride, whose gap may be several eV too narrow.", "r²SCAN+U+rVV10 can choose the wrong magnetic order, or give one to a crystal that really has none."], "structure": {"cell": {"a": 5.052, "b": 5.097, "c": 12.605}, "sites": [["Cr", "4a", 0.2071, 0.1402, 0.4021], ["F", "4a", 0.0208, 0.347, 0.5095], ["F", "4a", 0.0725, 0.631, 0.1744], ["F", "4a", 0.1155, 0.0365, 0.8119], ["F", "4a", 0.1235, 0.8845, 0.4817], ["F", "4a", 0.1943, 0.558, 0.862]], "relaxed_in": "r²SCAN+U+rVV10 (U = 1 eV on Cr)", "starting_structure": "a guess, made by putting other elements into another crystal's structure, and relaxing or resizing it with learned potentials"}, "values": {"neel_temperature_K": 7.7, "mean_field_temperature_K": 12, "curie_weiss_temperature_K": 2.5, "model_keeps_the_order": true, "magnon_bandwidth_meV": 9.2, "fastest_magnon_speed_km_per_s": 1.6, "slowest_magnon_speed_km_per_s": 0.97, "mean_spins_with_what_they_induce_μB": {"Cr": 1.0}, "chief_couplings": [{"pair": "Cr–Cr", "distance_Å": 3.71, "neighbours": 2, "spins": "opposed", "J_meV": -0.63}, {"pair": "Cr–Cr", "distance_Å": 5.05, "neighbours": 2, "spins": "parallel", "J_meV": 0.69}, {"pair": "Cr–Cr", "distance_Å": 5.05, "neighbours": 2, "spins": "parallel", "J_meV": 0.16}, {"pair": "Cr–Cr", "distance_Å": 5.1, "neighbours": 2, "spins": "parallel", "J_meV": 0.03}, {"pair": "Cr–Cr", "distance_Å": 5.32, "neighbours": 2, "spins": "opposed", "J_meV": 0.04}, {"pair": "Cr–Cr", "distance_Å": 5.47, "neighbours": 2, "spins": "parallel", "J_meV": 0.02}, {"pair": "Cr–Cr", "distance_Å": 6.48, "neighbours": 2, "spins": "opposed", "J_meV": 0.01}]}, "ground_state": {"method": "r²SCAN+U+rVV10", "program": "dft", "energy_above_hull_meV_per_atom": 9, "magnetic_order": "antiferromagnetic"}, "notes_on_the_results": {"notes": ["They are fitted to E = −Σ J e·e over pairs of unit vectors, so a positive J favours parallel spins. There are 7 couplings, out to 6.5 Å, which take in those of longer bonds. The fit misses the energies by 0.01 meV per spin, where those energies span 2.6 meV per spin.", "All of one atom's couplings add up to: Cr +2.99 meV. In such a sum each counts as positive where it favours this order. In the model, parallel spins lie 1.2 meV per spin above this order, with the structure held.", "In the model this order is stable against every small turn, so no spiral, canting or other order lies lower.", "The remaining notes are on the crystal's structure and ground state.", "The crystal lies 9 meV per atom above another structure of this formula, one from the Materials Project in space group Pbcm."]}, "run_times": {"this_property": ["r²SCAN+U+rVV10 single point, 14 runs (spin-polarised): from 12 s (24 atoms, 32 k-points) to 58 s (48 atoms, 16 k-points) on 16 vCPUs, summing to 6.8 min.", "r²SCAN+U+rVV10 single point (24 atoms, 32 k-points, spin-polarised): 37 s on 4 vCPUs (AMD EPYC).", "UppASD, classical Heisenberg Monte Carlo temperature scan with the model's ground state and spin waves (4 spins and 28 couplings per cell, supercells of some thousands of spins): 17 s on 16 vCPUs (Intel Xeon).", "Together these used 1.9 vCPU-hours."]}}